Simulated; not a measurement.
{"material": "Lu₃Si₅ on 4H-SiC(000-1)", "family": "contacts to silicon carbide", "design": {"semiconductor": "4H-SiC", "face": "(000-1)", "contact": "Lu3Si5"}, "name": "Lu₃Si₅ on 4H-SiC(000-1)", "semiconductor": "4H-SiC", "semiconductor_face": "(000-1)", "contact": "Lu3Si5", "contact_structure": "AlB₂ type with ordered vacancies", "contact_space_group": "P-62m", "spin": "none, so any magnetic order is left out", "terminating_element": null, "segregated_element": null, "method": "Periodic cells of alternating semiconductor and contact, each with two interfaces and its own orientation of the contact, which takes the strain. The learned potential PET-MAD chose each cell's endings and arrangement. Our DFT code then relaxed all but the semiconductor's middle in r²SCAN (PAW, 480 eV). A barrier joins r²SCAN's Fermi level to the bulk's HSE06 band edges through the electrostatic potential in that middle, with spin–orbit coupling in the valence edge. It is the named face's, and the interface energy is the mean of that face's and the opposite one's. The interface energy is against the bulk semiconductor and the strained contact, whose strain energy is the learned potential's, at the chemical potentials given, which are in the middle of any range that is left free, and against the pure element for any added atoms. That with no reservoir has each cell at the potentials that favour it least, of those that the two crystals allow. A relaxation has settled once its forces are under 0.12 eV/Å and the next step promises under 0.03 eV, or once they are under 0.35 eV/Å and two steps have gained under 0.03 eV.", "check_against_measurements": {"summary": "This method failed its comparison with measurements on such contacts. Against 8 published barriers of cleanly laid or reacted contacts on bare 6H-SiC, it was 0.39 eV off (root mean square), and 0.18 eV too high on average. Seven more, on oxygen-covered 3C-SiC, were 0.71 eV too low. Over all 15, the difference between two contacts was 0.51 eV off, which is worse than the 0.41 eV of predicting none, and had the right sign in only 12 of 23 pairs that differ by 0.2 eV or more. Most compounds, and interface energies, are unchecked. The calculated gaps are 0.11 to 0.14 eV under the measured ones in Hara's thesis (Kyoto University). So these values are this method's, and aren't known to be a real contact's.", "properties": {}}, "known_limit": "Where our DFT code holds a lanthanide's 4f shell in the core, it uses pslibrary's PAW files with an added f projector. That projector was set by agreement with VASP, so a repeat in VASP isn't wholly independent.", "notes": ["with one cell, the barrier is that of the arrangement found, and another search could give a different one", "on this polar face the barrier is rough, as the potential's slope in the semiconductor's middle is followed in a straight line to the face", "the 4f electrons of Lu are held in the core, as for a trivalent atom", "every interface is clean and at 0 K; the search lets the outer 3 to 4 Å of each crystal mix, which for a reactive metal can take up most or all of the contact, as that may be only 11 Å thick", "the search is short and can miss the lowest arrangement, and the barriers have no image lowering or band bending", "the k-mesh is shifted to leave out the zone's centre, so states at a band's very edge aren't sampled; a negative barrier means that the Fermi level lies in the band, and its size is rough", "VASP supplied the band edges' small steps from the k-mesh to the true extrema, and the spin–orbit shift", "the search could add or remove outer atoms, so the element that meets the contact needn't be the one that usually ends this face"], "electron_barrier_eV": 1.88, "hole_barrier_eV": 1.25, "hse06_band_gap_eV": 3.14, "interface_energy_J_per_m2": 1.29, "interface_energy_with_no_reservoir_J_per_m2": 1.37, "values_are": "means over the cells", "cells_without_a_result": 0, "barrier_standard_error_eV": 0.27, "barrier_standard_error_is": "from the 0.27 eV by which such a contact's cells usually scatter", "chemical_potentials_against_the_elements_eV": {"Si": -0.36, "C": -0.36, "Lu": -1.15}, "cells": [{"contact_face": "(0001)", "contact_strains_percent": [-4.6, -4.6], "area_angstrom2": 32.8, "formula": "C36Lu12Si55", "electron_barrier_eV": 1.88, "hole_barrier_eV": 1.25, "interface_energy_J_per_m2": 1.29, "rough_electron_barrier_at_the_opposite_face_eV": 1.21, "k_mesh": [6, 6, 1], "largest_force_eV_per_angstrom": 0.11, "relaxation_settled": true, "thickest_mixed_layer_angstrom": 0.0, "contact_atoms": 31, "contact_atoms_over_3.6_angstrom_from_the_semiconductors": 24, "structure_from_the_learned_potential": {"lattice_angstrom": [[6.152, 0.0, 0.0], [3.076, 5.327, 0.0], [-2.632, -1.87, 39.535]], "species": ["Lu", "Lu", "Lu", "Si", "Si", "Si", "Si", "Si", "Si", "Si", "Si", "C", "C", "C", "C", "Si", "Si", "Si", "Si", "C", "C", "C", "C", "Si", "Si", "Si", "Si", "C", "C", "C", "C", "Si", "Si", "Si", "Si", "C", "C", "C", "C", "Si", "Si", "Si", "Si", "C", "C", "C", "C", "Si", "Si", "Si", "Si", "C", "C", "C", "C", "Si", "Si", "Si", "Si", "C", "C", "C", "C", "Si", "Si", "Si", "Si", "C", "C", "C", "C", "Si", "Si", "Si", "Si", "C", "C", "C", "C", "Lu", "Lu", "Lu", "Si", "Si", "Si", "Si", "Si", "Lu", "Lu", "Lu", "Si", "Si", "Si", "Si", "Si", "Lu", "Lu", "Lu", "Si", "Si", "Si", "Si", "Si"], "cartesian_positions_angstrom": [[1.566, 0.17, -14.888], [4.589, 1.696, -14.831], [7.908, 3.71, -14.827], [4.274, 3.504, -12.764], [2.058, 1.966, -12.731], [6.406, 5.19, -12.713], [5.984, 0.22, -12.697], [4.592, 2.753, -10.431], [1.588, 2.596, -10.417], [6.189, 5.307, -10.381], [6.124, 0.04, -10.368], [6.193, 3.519, -9.805], [4.6, 0.959, -9.78], [3.051, 3.581, -9.757], [1.557, 0.844, -9.75], [6.165, 3.54, -7.886], [4.606, 0.916, -7.876], [3.067, 3.56, -7.867], [1.544, 0.874, -7.861], [7.683, 4.458, -7.264], [4.622, 4.424, -7.259], [6.158, 1.772, -7.254], [3.068, 1.785, -7.247], [3.074, 1.78, -5.35], [4.617, 4.436, -5.355], [6.154, 1.777, -5.353], [7.687, 4.446, -5.357], [4.613, 0.892, -4.724], [6.154, 3.552, -4.724], [1.538, 0.885, -4.725], [3.074, 3.556, -4.726], [4.614, 0.888, -2.832], [6.152, 3.552, -2.832], [1.538, 0.888, -2.832], [3.076, 3.552, -2.832], [0.0, 0.0, -2.209], [7.69, 2.664, -2.209], [6.152, 5.327, -2.209], [4.614, 2.664, -2.209], [0.0, 0.0, -0.315], [7.69, 2.664, -0.315], [6.152, 5.327, -0.315], [4.614, 2.664, -0.315], [4.614, 0.888, 0.315], [6.152, 3.552, 0.315], [1.538, 0.888, 0.315], [3.076, 3.552, 0.315], [4.614, 0.888, 2.203], [6.152, 3.552, 2.203], [1.538, 0.888, 2.203], [3.076, 3.552, 2.203], [3.076, 1.776, 2.826], [4.614, 4.44, 2.826], [6.152, 1.776, 2.826], [7.69, 4.44, 2.826], [3.076, 1.775, 4.723], [4.613, 4.439, 4.723], [6.151, 1.775, 4.723], [7.69, 4.439, 4.723], [4.612, 0.887, 5.355], [6.151, 3.551, 5.354], [1.538, 0.888, 5.356], [3.076, 3.55, 5.356], [6.151, 3.549, 7.24], [1.534, 0.884, 7.246], [4.615, 0.882, 7.246], [3.076, 3.552, 7.246], [6.151, -0.003, 7.858], [4.62, 2.66, 7.868], [6.147, 5.319, 7.869], [7.686, 2.666, 7.868], [-0.001, -0.004, 9.757], [4.597, 2.67, 9.761], [1.538, 2.64, 9.761], [3.093, 0.007, 9.762], [4.611, 0.867, 10.381], [3.092, 3.554, 10.384], [1.522, 0.895, 10.387], [6.153, 3.548, 10.507], [5.002, 5.058, 12.358], [5.413, 1.777, 12.358], [8.048, 3.77, 12.364], [3.833, 0.445, 14.355], [3.838, 3.069, 14.356], [1.57, 1.762, 14.359], [3.079, 5.311, 14.405], [6.154, 3.533, 14.464], [5.068, 5.209, 16.459], [5.252, 1.754, 16.458], [8.151, 3.644, 16.459], [6.156, 3.533, 18.519], [3.85, 0.424, 18.52], [3.083, 5.315, 18.522], [1.55, 1.762, 18.517], [3.85, 3.092, 18.516], [5.071, 5.204, 20.585], [5.259, 1.76, 20.583], [8.144, 3.653, 20.578], [6.164, 3.546, 22.627], [3.841, 0.45, 22.687], [3.074, 5.328, 22.643], [1.543, 1.755, 22.634], [3.859, 3.108, 22.623]]}, "structure_relaxed_in_r2scan": {"lattice_angstrom": [[6.152, 0.0, 0.0], [3.076, 5.327, 0.0], [-2.626, -1.873, 39.654]], "species": ["Lu", "Lu", "Lu", "Si", "Si", "Si", "Si", "Si", "Si", "Si", "Si", "C", "C", "C", "C", "Si", "Si", "Si", "Si", "C", "C", "C", "C", "Si", "Si", "Si", "Si", "C", "C", "C", "C", "Si", "Si", "Si", "Si", "C", "C", "C", "C", "Si", "Si", "Si", "Si", "C", "C", "C", "C", "Si", "Si", "Si", "Si", "C", "C", "C", "C", "Si", "Si", "Si", "Si", "C", "C", "C", "C", "Si", "Si", "Si", "Si", "C", "C", "C", "C", "Si", "Si", "Si", "Si", "C", "C", "C", "C", "Lu", "Lu", "Lu", "Si", "Si", "Si", "Si", "Si", "Lu", "Lu", "Lu", "Si", "Si", "Si", "Si", "Si", "Lu", "Lu", "Lu", "Si", "Si", "Si", "Si", "Si"], "cartesian_positions_angstrom": [[1.546, 0.209, -14.939], [4.569, 1.674, -14.882], [7.917, 3.708, -14.876], [4.34, 3.461, -12.775], [1.988, 1.983, -12.729], [6.376, 5.21, -12.726], [6.013, 0.166, -12.696], [4.596, 2.756, -10.428], [1.581, 2.602, -10.404], [6.188, 5.313, -10.382], [6.128, 0.033, -10.362], [6.189, 3.529, -9.79], [4.602, 0.956, -9.777], [3.051, 3.579, -9.746], [1.556, 0.847, -9.74], [6.165, 3.54, -7.882], [4.607, 0.916, -7.875], [3.066, 3.56, -7.864], [1.545, 0.872, -7.858], [7.684, 4.458, -7.255], [4.621, 4.425, -7.249], [6.159, 1.772, -7.248], [3.07, 1.785, -7.242], [3.074, 1.78, -5.349], [4.618, 4.434, -5.352], [6.154, 1.776, -5.351], [7.687, 4.447, -5.354], [4.614, 0.892, -4.723], [6.155, 3.551, -4.723], [1.539, 0.885, -4.724], [3.074, 3.555, -4.725], [4.614, 0.888, -2.832], [6.152, 3.552, -2.832], [1.538, 0.888, -2.832], [3.076, 3.552, -2.832], [0.0, 0.0, -2.209], [7.69, 2.664, -2.209], [6.152, 5.327, -2.209], [4.614, 2.664, -2.209], [0.0, 0.0, -0.315], [7.69, 2.664, -0.315], [6.152, 5.327, -0.315], [4.614, 2.664, -0.315], [4.614, 0.888, 0.315], [6.152, 3.552, 0.315], [1.538, 0.888, 0.315], [3.076, 3.552, 0.315], [4.614, 0.888, 2.203], [6.152, 3.552, 2.203], [1.538, 0.888, 2.203], [3.076, 3.552, 2.203], [3.076, 1.776, 2.826], [4.614, 4.44, 2.826], [6.152, 1.776, 2.826], [7.69, 4.44, 2.826], [3.076, 1.774, 4.721], [4.613, 4.439, 4.724], [6.15, 1.774, 4.724], [7.69, 4.438, 4.724], [4.61, 0.886, 5.35], [6.151, 3.55, 5.349], [1.539, 0.889, 5.349], [3.077, 3.548, 5.35], [6.151, 3.549, 7.239], [1.533, 0.886, 7.241], [4.615, 0.882, 7.242], [3.078, 3.552, 7.242], [6.151, -0.003, 7.838], [4.622, 2.659, 7.862], [6.144, 5.318, 7.862], [7.686, 2.669, 7.862], [-0.001, -0.005, 9.737], [4.595, 2.662, 9.761], [1.546, 2.643, 9.761], [3.086, 0.012, 9.761], [4.611, 0.854, 10.374], [3.102, 3.562, 10.374], [1.51, 0.9, 10.379], [6.152, 3.547, 10.511], [4.972, 5.005, 12.313], [5.492, 1.773, 12.306], [8.024, 3.838, 12.319], [3.839, 0.444, 14.342], [3.844, 3.071, 14.343], [1.574, 1.768, 14.345], [3.085, 5.314, 14.371], [6.16, 3.536, 14.427], [5.048, 5.172, 16.447], [5.299, 1.756, 16.45], [8.123, 3.693, 16.444], [6.155, 3.536, 18.542], [3.851, 0.43, 18.539], [3.084, 5.311, 18.54], [1.549, 1.766, 18.535], [3.843, 3.085, 18.536], [5.049, 5.172, 20.63], [5.303, 1.76, 20.632], [8.117, 3.692, 20.632], [6.153, 3.541, 22.702], [3.845, 0.443, 22.736], [3.081, 5.318, 22.715], [1.539, 1.762, 22.692], [3.843, 3.084, 22.675]]}}], "notes_on_the_results": {"notes": ["the search could add or remove atoms at the chemical potentials given, as if from a reservoir, and the interface energy includes what that gained; had the two crystals been their only source, with pure elements left over, the same cells would give 1.37 J/m², or less if those elements reacted in turn"]}, "run_times": ["structure search with the learned potential PET-MAD (103 atoms): 545 s on 16 vCPUs (AMD EPYC).", "r²SCAN relaxation in our DFT code (103 atoms): 164 s on 16 vCPUs (AMD EPYC).", "r²SCAN single point in our DFT code (103 atoms): 156 s on 16 vCPUs (AMD EPYC)."]}